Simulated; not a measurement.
{"series": "Ions by the loss of CO from Mo(CO)ₙ(PH3), in the gas", "what_changes": "the number of CO ligands, n", "about": "These values are gathered from the members' own records, and the series may have further members that aren't given here. A pair of members is compared in the methods that have both. The methods disagree on it if two put it in opposite orders, each by more than any stated margin, and it's otherwise too close to tell if one is within that margin. Signs are counted likewise. A percentage is null where the mean size is within the margin. Agreement between methods doesn't show that they're right.", "quantities": [{"quantity": "the threshold at 0 K of dissociative ionisation, in eV", "methods_and_checks": ["A threshold is the least energy that an electron has to bring for the parts at rest, with no barrier or resonance calculated, and a negative one means that the step gives out energy. Single points in PySCF, in a triple-zeta basis with diffuse functions (quadruple zeta for CCSD(T)), on ωB97X-D3(BJ) structures, with a shared spin–orbit shift and, unless the value is vertical, zero-point energy. A member may never have been made. Each ion has the lowest form that any start reached. Other isomers weren't searched for, and may lie lower. The check that follows covers only the members that are marked as within it. On 16 measured thresholds of dissociative ionisation (of halomethanes, three hydrides and three carbonyls), ωB97M-V is off by a mean of 0.25 eV (2.1%), which passes the limit of 3% that was set beforehand, as do its trends."], "agreement": {"margin": 0.05, "all methods": {"on_each_pair's_order": {"agree": 10, "disagree": 0}}, "PBE0-D3(BJ) against ωB97M-V": {"on_each_pair's_order": {"agree": 10, "disagree": 0}, "mean_difference": 0.54, "mean_absolute_difference_as_percent_of_the_mean_size": 6.6}, "r²SCAN-D4 against ωB97M-V": {"on_each_pair's_order": {"agree": 10, "disagree": 0}, "mean_difference": 0.742, "mean_absolute_difference_as_percent_of_the_mean_size": 9.1}, "B2GP-PLYP-D3(BJ) against ωB97M-V": {"on_each_pair's_order": {"agree": 10, "disagree": 0}, "mean_difference": 0.686, "mean_absolute_difference_as_percent_of_the_mean_size": 8.4}, "CCSD(T) against ωB97M-V": {"on_each_pair's_order": {"agree": 3, "disagree": 0}, "mean_difference": 0.35, "mean_absolute_difference_as_percent_of_the_mean_size": 4.5}}}, {"quantity": "the threshold at 0 K of dissociative attachment, with the electron on what remains, in eV"}]}